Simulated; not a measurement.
{"kind": "the pinning of a ferroelectric domain wall by a point defect", "material": "PbTiO₃", "phase": "the tetragonal perovskite (P4mm), whose non-polar parent is cubic", "condition": "on its own relaxed lattice", "wall": "head-to-tail 90° wall on (101)", "defect": "Ca in place of Pb, neutral", "site": "at (0, 0, 0) of the non-polar parent's cell", "method": "Plane-wave PAW DFT at 0 K, with no applied field and no zero-point energy, in our DFT code, whose builds are named with the runs below. The main method is r²SCAN+rVV10, on whose forces the structures were relaxed. The periodic cell has 260 sites and two walls, and is 37 Å long. Its vectors are held at the clean cell's for each place. The defect repeats every 9.6 Å along the wall, one to 89 Å², and every energy is for that area. One wall was put at 7 places, 1.4 Å apart. At each, the defect began on its own site, wherever the switching had carried that, and its diffusion wasn't searched. Deep in a domain the defect lies 10.0 Å or more from either wall. Each time DFT relaxed it, the learned potential PET-MAD then relaxed 11 shaken copies, and DFT tried the lowest other forms that it found, and those from the wall's other places, if any. These walls slide easily, so each was held in place by one weighted sum of the polar shifts about it, with steps that PET-MAD proposed, and the barriers are read from those seven energies, which makes them lower bounds. At the lowest place the wall was then let go. The values in r²SCAN, PBEsol, LDA and HSE06 are single points on the main method's structures, which tend to agree better than separate relaxations would. In one test such points' barriers in the LDA and HSE06 changed by 15 mJ/m² with the cell's length, which is more than this wall's whole barrier, so those aren't given. Our DFT code's energies are on a shifted 2×2×1 k-mesh, at a cutoff of 540 eV (510 in HSE06). Its search for lower electronic states was on for each of those points, which were closed shells, without spin.", "numerical_checks": "For 55 cases in AlN, GaN and ZnO, a cell of 1.5 or 2 times the area, with longer columns, changed 54 bindings by 0.012 eV on average (7% of their mean size, and 0.15 eV at most, though some under 0.04 eV rose by half or more), and one by 0.22 eV, or 46% (GaN's N vacancy with a charge of +3, which took another form in the wider cell). But the barrier through the defect, less the clean wall's, fell in 46 of the 47 that have one, on average by about 100% of its mean size, and in nine enough to change its sign. For three defects in PbTiO₃, at 2.25 times the area, those two changes were 27% and 87%. For six at HfO₂'s Pbca wall, at twice the area, they were 7% and 104%, and for a charged vacancy the second changed sign. At another of HfO₂'s (010) walls three bindings fell by 8 to 38%, most for a charged vacancy that had held the wall partway through a step. So barriers, and such bindings, hold only for the cell that is named. Other walls of fluorites, and the niobates, hadn't been compared so. In 16 cases VASP's bindings on the same structures differed by 4% on average. Three times as many shaken copies changed none of 15 defects in AlN, HfO₂ and PbTiO₃ by over 1 meV, but shakes can miss a lower form altogether. Only fluorites can have had such starts, and the method says if they did. ", "series": ["The head-to-tail 90° wall on (101), in PbTiO₃, on its own relaxed lattice, with a defect at (0, 0, 0) of the non-polar parent's cell, in a supercell of 260 sites, changing the defect"], "lab_check": "No measured barrier or binding energy was found, nor any directly measured wall energy, so those are unchecked. The check on walls' widths was missed. In the main method PbTiO₃'s 90° wall has a width 2ξ of 3.5 Å, against 10 to 15 Å imaged at room temperature (65 to 77% less), and its energy of 70 mJ/m² is 40% above an estimate from those images (both as quoted in arXiv:cond-mat/0109257). Its 180° wall on SrTiO₃'s lattice goes from −90% to +90% in 1.4 cells, against 2 to 3 (arXiv:2209.01912). BaTiO₃'s 90° wall couldn't be compared, since its unstrained tetragonal phase is unstable at 0 K. PbTiO₃'s c/a is 1.086 in the main method and 1.167 in plain r²SCAN, against 1.064 at room temperature (2 and 10% more; doi:10.1107/S2052520616005114). Fe paired with an oxygen vacancy pins walls more than Nb does, as the hardening of PZT suggests (PMC5458888).", "frame": "The wall lies in the xy plane, with the domain A above it and B below, and a step moves it upwards, so that B grows. From the non-polar parent, A's cations are shifted against its anions towards +x, and B's towards −x, and at a 90° wall both towards +z as well. A row is a line of atoms along x.", "meanings": "The binding energy is how far the lowest of the wall's places lies below the defect deep in the domain that it prefers. It's about zero or negative for a defect that repels the wall. The highest climb is the largest rise from any place to a later one as the wall passes, where steps beyond those calculated are taken to have the clean barrier.", "binding_energy_eV": {"r²SCAN+rVV10": 0.002, "r²SCAN": 0.003, "PBEsol": 0.001, "LDA": 0.005, "HSE06": 0.007}, "energy_deep_in_B_less_that_deep_in_A_eV": {"r²SCAN+rVV10": 0.0, "r²SCAN": 0.001, "PBEsol": 0.002, "LDA": 0.005, "HSE06": 0.005}, "clean_wall's_barrier_eV": {"r²SCAN+rVV10": 0.043, "r²SCAN": 0.047, "PBEsol": 0.047}, "highest_climb_to_pass_the_defect_upwards_and_downwards_eV": {"r²SCAN+rVV10": [0.135, 0.133], "r²SCAN": [0.144, 0.14], "PBEsol": [0.158, 0.155]}, "as_the_wall_passes": {"states": ["defect deep in A", "wall 4.3 Å below the defect", "wall 2.9 Å below the defect", "wall 1.5 Å below the defect", "wall 0.1 Å below the defect", "wall 1.4 Å above the defect", "wall 2.7 Å above the defect", "wall 4.2 Å above the defect", "defect deep in B"], "energies_eV": {"r²SCAN+rVV10": [0.0, -0.002, 0.08, 0.08, 0.133, 0.044, 0.075, 0.011, 0.0], "r²SCAN": [0.0, -0.003, 0.084, 0.082, 0.141, 0.046, 0.079, 0.011, 0.001], "PBEsol": [0.0, -0.001, 0.083, 0.08, 0.157, 0.053, 0.082, 0.012, 0.002], "LDA": [0.0, -0.005, 0.098, 0.064, 0.014, 0.005], "HSE06": [0.0, -0.007, 0.093, 0.055, 0.012, 0.005]}}, "in_r²SCAN+rVV10": {"clean_wall_energy_mJ_per_m2": 69, "single_domain": {"lattice_Å": {"a": 3.875, "c": 4.21}, "change_of_polarisation_as_the_wall_passes_by_Berry_phases_µC_per_cm2": 142.2}, "deep_in_A": {"Ca in place of Pb": {"distances_to_the_nearest_counter_ions_Å": [2.41, 2.43, 2.44, 2.44, 2.62, 2.63], "Bader_charge": 1.63}, "furthest_move_of_a_host_atom": "O, by 0.19 Å"}, "deep_in_B": {"Ca in place of Pb": {"distances_to_the_nearest_counter_ions_Å": [2.42, 2.43, 2.44, 2.44, 2.62, 2.62], "Bader_charge": 1.63}, "furthest_move_of_a_host_atom": "O, by 0.19 Å"}, "at_the_lowest_of_the_wall's_places": {"Ca in place of Pb": {"distances_to_the_nearest_counter_ions_Å": [2.42, 2.44, 2.44, 2.44, 2.63, 2.63], "Bader_charge": 1.63}, "furthest_move_of_a_host_atom": "O, by 0.20 Å"}}, "from_the_last_filled_level_to_the_first_empty_one_on_the_k-mesh_deep_in_A_deep_in_B_and_at_the_lowest_place_eV": {"r²SCAN+rVV10": [2.37, 2.37, 2.36], "HSE06": [3.28, 3.28, 3.27], "with_the_walls_and_no_defect": {"r²SCAN+rVV10": 2.36, "HSE06": 3.27}}, "structure_in_r²SCAN+rVV10": {"about": "The atoms within 3.9 Å of the defect at the lowest of the wall's places, in Å from it.", "atoms": ["Ca 0.000 0.000 0.000", "O -0.184 0.000 2.412", "O 2.402 0.000 -0.429", "O 1.115 -1.926 1.002", "O 1.116 1.927 1.002", "O -1.676 -1.823 0.884", "O -1.676 1.823 0.884", "O 0.734 -1.808 -1.765", "O 0.734 1.809 -1.765", "Ti 2.651 -1.927 -0.165", "Ti 2.651 1.927 -0.165", "Ti 0.067 -1.922 2.663", "Ti 0.067 1.922 2.663", "O -3.344 0.000 -0.498", "O -0.736 0.000 -3.332", "O -2.080 -1.931 -1.919", "O -2.080 1.932 -1.919", "Ti -3.059 -1.918 -0.200", "Ti -3.059 1.918 -0.200", "Ti -0.503 -1.914 -3.036", "Ti -0.503 1.915 -3.036", "Pb 2.448 0.000 -2.890", "Pb -2.677 0.000 2.771", "Pb -0.079 -3.861 -0.070", "Pb -0.079 3.862 -0.070"]}, "run_times": ["r²SCAN+rVV10 relaxation of the unit cell in our DFT code, with starts or steps proposed by the learned potential PET-MAD, and its Berry phases (5 atoms): 31 s on 8 vCPUs (AMD EPYC).", "r²SCAN+rVV10 relaxations and elastic bands of a clean wall in our DFT code, with starts or steps proposed by the learned potential PET-MAD (65 atoms): 1,743 s on 8 vCPUs (AMD EPYC).", "r²SCAN+rVV10 single points in our DFT code, with a search for lower electronic states (65 atoms): 338 s on 8 vCPUs (AMD EPYC).", "r²SCAN+rVV10 relaxations of the clean wall in the defect's cell, in our DFT code, with starts or steps proposed by the learned potential PET-MAD (260 atoms): 1,475 s on 32 vCPUs (AMD EPYC).", "r²SCAN+rVV10 relaxations of the defect with the wall at one place, in our DFT code, with starts or steps proposed by the learned potential PET-MAD, 10 runs (260 atoms): 140 to 1,792 s each on 16 vCPUs (AMD EPYC, Intel Xeon).", "r²SCAN+rVV10 relaxations in our DFT code, where the defect's forms at the wall's places differed, from each other's: 6 s on 16 vCPUs (AMD EPYC).", "r²SCAN+rVV10 single points in our DFT code, with a search for lower electronic states, 2 runs (260 atoms): 1,454 to 4,308 s each on 16 vCPUs (AMD EPYC, Intel Xeon).", "r²SCAN single points in our DFT code, with a search for lower electronic states, 2 runs (260 atoms): 1,357 to 4,472 s each on 16 vCPUs (AMD EPYC).", "PBEsol single points in our DFT code, with a search for lower electronic states, 2 runs (260 atoms): 357 to 887 s each on 16 vCPUs (AMD EPYC).", "LDA single points in our DFT code, with a search for lower electronic states, 2 runs (260 atoms): 306 to 884 s each on 16 vCPUs (AMD EPYC).", "HSE06 single points in our DFT code, with a search for lower electronic states, 2 runs (260 atoms): 188 to 324 s each on one H200."]}